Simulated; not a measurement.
{"what": "The passage of one Cd atom through graphene with a divacancy whose 4 rim atoms are replaced by N.", "series": ["Metals through graphene with a divacancy whose 4 rim atoms are replaced by N (the metal changes)", "Cd through openings in graphene (the opening changes)"], "method": "Plane-wave PAW DFT in our DFT code, with a smooth cutoff about 510 eV, Gaussian smearing of 0.05 eV, a dipole correction and a search for lower electronic states at each minimum and top. Structures, and every value that names no other method, are from r²SCAN+rVV10 on a shifted 2×2 k-mesh, at its own lattice constant. The values of HSE06+rVV10, rev-vdW-DF2, RPBE are single points at those structures, and not their own minima or saddles. HSE06's rVV10 has our DFT code's own fitted damping. RPBE has no dispersion. Each value under energies includes the change that r²SCAN+rVV10 gave on a shifted 4×4 k-mesh. The periodic cell is neutral, with one guest, and the sheet free-standing, with no substrate, metal film or field. Energies are static, with no zero-point or thermal terms, and with collinear spin and no spin–orbit coupling.", "search": "The learned potential PET-MAD-S 1.6 proposed the structures: it dropped the atom on up to ten spots of each face (or of one, where they're alike) and put it at 16 random places in the sheet, all within 2.5 Å of the defect's middle, and relaxed 2 ways through, of which 1 had its minima relaxed in DFT. The minima and tops given here were then relaxed in r²SCAN+rVV10, with every atom free and the cell fixed, the tops by a climbing elastic band. The atom was also dropped into the widest channel in r²SCAN+rVV10 itself. The path is the lowest over all those hops, which may be joined through copies by symmetry. Hops that looked far lower than the highest weren't climbed. No path was tried on which the atom stays behind in place of one of the sheet's, so a lower route may exist.", "lab_check": "The barriers are unchecked, as we found no measured one for a metal's passage through a known opening. Against related measurements, mostly on supported sheets or bulk crystals, r²SCAN+rVV10 missed two of our marks. Taking a top under the free atom's energy plus 0.3 eV as passable, it gave 4 of 5 reported outcomes (3 of them inferred with DFT's help), but not the only one that was blocked, Au at bilayer silica. For K on graphene it gave a binding 46% (0.46 eV) stronger, and a height just over 7% lower, than those on graphite, against marks of 25% and 7%. It met our marks on 6 bond lengths in graphene's holes (1.2% off on average; 4 are EXAFS fits of N-doped carbon powders) and on adatoms' sites and magnetism (5 of 6 right, but not Co's site).", "known_errors": "The search can miss a lower path or minimum. A second one, with other random starts and twice the effort, moved 5 of 58 random cases' barriers by over 0.1 eV: one down by 0.4 eV (53%), and four up by 8 to 14%. Another learned potential led DFT to a barrier over 0.1 eV lower in 2 of 27 (by 4 to 5%), and to such a deeper minimum in 1 of 28 (by 7% of its binding). Cells about twice as large moved 10 barriers by 0.05 eV on average (1.5% of their mean, but 45% of the smallest), and their binding energies by up to 7%, though the cases that depend most on the k-mesh weren't among them. In 4 cases VASP, on the same structures, differed by up to 0.02 eV in the barrier (at most 8%) and up to 0.13 eV in the binding energy (29% of that one).", "definitions": "A minimum counts if the guest has pulled none of the sheet's atoms from its place and lies within 3.3 Å of the defect's axis, or else only where no other was found. A landing is the lowest such one that an atom dropped from that side relaxed into, which can lie within the sheet, or at which the proposed paths stopped at over 0.5 Å from the middle on that side, if the way from there has the same top. A barrier is the path's top over that landing, so it leaves out the energy to get away again afterwards. The binding energy is the free atom's and the empty sheet's, less that of the deepest minimum that counts, which needn't lie on the path. A height is over the sheet's middle plane, as that lies about the atom. The solid metal is hcp Cd.", "empty_sheet": {"cell": "C66N4", "unstrained_lattice_constant_A": 2.455, "faces_are_alike": true, "widest_straight_channel_radius_to_the_nuclei_A": 1.92, "buckling_A": 0.3, "cell_moment_muB": {"r²SCAN+rVV10": 0.0, "HSE06+rVV10": 0.0, "rev-vdW-DF2": 0.0, "RPBE": 0.0}, "work_function_of_the_upper_face_eV": 4.51, "about": "This is the lowest form that was found from starts near the plain cut. One whose atoms have hopped to other sites could be lower.", "largest_move_as_the_opening_relaxed_A": 0.17}, "free_atom_moment_muB": {"r²SCAN+rVV10": 0.0, "HSE06+rVV10": 0.0, "rev-vdW-DF2": 0.0, "RPBE": 0.0}, "outcome": "In r²SCAN+rVV10 the opening holds the atom 1.9 eV more tightly than the perfect sheet does, so getting away costs more than passing.", "energies": {"barrier_from_above_eV": {"r²SCAN+rVV10": 0.72, "HSE06+rVV10": 0.68, "rev-vdW-DF2": 0.79, "RPBE": 0.91}, "binding_energy_eV": {"r²SCAN+rVV10": 2.09, "HSE06+rVV10": 2.01, "rev-vdW-DF2": 1.53, "RPBE": 0.69}, "top_over_the_free_atom_eV": {"r²SCAN+rVV10": -1.37, "HSE06+rVV10": -1.33, "rev-vdW-DF2": -0.73, "RPBE": 0.21}, "deepest_minimum_over_the_solid_metal_eV": {"r²SCAN+rVV10": -0.77}, "top_over_the_solid_metal_eV": {"r²SCAN+rVV10": -0.04}, "deepest_minimum_over_an_adatom_on_the_perfect_sheet_eV": {"r²SCAN+rVV10": -1.92, "HSE06+rVV10": -1.83, "rev-vdW-DF2": -1.39, "RPBE": -0.81}, "top_over_an_adatom_on_the_perfect_sheet_eV": {"r²SCAN+rVV10": -1.2, "HSE06+rVV10": -1.15, "rev-vdW-DF2": -0.59, "RPBE": 0.1}}, "agreement": {"barrier_from_above": "The 4 functionals span 0.23 eV (32% of r²SCAN+rVV10's value), and agree on the sign.", "binding_energy": "The 4 functionals span 1.40 eV (67% of r²SCAN+rVV10's value), and agree on the sign.", "top_over_the_free_atom": "The 4 functionals span 1.58 eV (115% of r²SCAN+rVV10's value), and differ in sign."}, "rates": {"about": "log₁₀ of the passages a second of an atom at the upper landing, by Arrhenius's law with an assumed, and not calculated, attempt frequency of 10¹³ per second. It leaves out getting away on the far side, and the atom's leaving by easier ways.", "at_100_C": {"r²SCAN+rVV10": 3.3, "HSE06+rVV10": 3.8, "rev-vdW-DF2": 2.3, "RPBE": 0.7, "spread_in_decades": 3.1}, "at_400_C": {"r²SCAN+rVV10": 7.6, "HSE06+rVV10": 7.9, "rev-vdW-DF2": 7.1, "RPBE": 6.2, "spread_in_decades": 1.7}}, "landing_from_above": {"height_A": 1.08, "nearest_neighbours_A": {"N": [2.18, 2.18, 2.19, 2.19]}, "guest_hirshfeld_moment_muB": 0.0, "guest_bader_charge_e": 1.1, "largest_move_of_a_sheet_atom_A": 0.44, "cell_moment_muB": {"r²SCAN+rVV10": 0.0, "HSE06+rVV10": 0.0, "rev-vdW-DF2": 0.0, "RPBE": 0.0}, "work_function_of_the_upper_face_eV": 3.92}, "top_of_the_path": {"height_A": 0.0, "nearest_neighbours_A": {"N": [2.06, 2.06, 2.06, 2.06]}, "guest_hirshfeld_moment_muB": 0.0, "guest_bader_charge_e": 1.2, "largest_move_of_a_sheet_atom_A": 0.6, "cell_moment_muB": {"r²SCAN+rVV10": 0.0, "HSE06+rVV10": 0.0, "rev-vdW-DF2": 0.0, "RPBE": 0.0}, "work_function_of_the_upper_face_eV": 4.13, "energy_of_bending_the_sheet_alone_eV": 1.09}, "path": {"about": "From above to below, in r²SCAN+rVV10, without the finer mesh. Energies count from the landing from above, and the images' include the smearing's entropy.", "steps": [{"minimum_eV": 0.0, "height_A": 1.08, "nearest_neighbours_A": {"N": [2.18, 2.18, 2.19, 2.19]}}, {"hop": "climbed", "top_eV": 0.73, "images_height_A": [1.08, 1.01, 0.0, -1.0, -1.08], "images_eV": [0.0, 0.12, 0.73, 0.12, 0.0], "images_cell_moment_muB": [0, 0, 0, 0, 0]}, {"minimum_eV": 0.0, "height_A": -1.08, "nearest_neighbours_A": {"N": [2.18, 2.18, 2.19, 2.19]}}], "crosses_this_far_from_the_axis_A": 0.0}, "structures": {"about": "Cartesian positions in Å, from r²SCAN+rVV10, of the guest and of 24 of the sheet's atoms about its way.", "cell": [[14.728, 0.0, 0.0], [-7.364, 12.755, 0.0], [0.0, 0.0, 14.0]], "empty": ["C -1.75 2.47 -0.07", "N -0.57 1.83 -0.15", "C -1.82 3.90 -0.04", "C 1.82 -3.90 0.04", "N 0.57 -1.83 0.15", "C 1.75 -2.47 0.06", "N 1.87 0.43 -0.15", "C 3.02 -0.27 -0.07", "C 0.58 2.49 -0.12", "C 1.87 1.75 -0.12", "C 0.62 3.91 -0.06", "C 2.99 -1.72 0.00", "C 4.29 0.38 -0.04", "C 3.08 2.50 -0.06", "C -4.29 -0.38 0.04", "C -4.30 -1.79 0.05", "C -3.08 -2.50 0.06", "C -3.02 0.27 0.06", "N -1.87 -0.43 0.15", "C -2.99 1.72 0.00", "C -0.62 -3.91 0.06", "C 0.60 -4.62 0.04", "C -1.87 -1.75 0.12", "C -0.58 -2.49 0.12"], "landing_from_above": ["Cd 0.00 0.00 1.25", "C -1.75 2.48 0.18", "N -0.54 1.88 0.27", "C -1.81 3.90 0.04", "C 1.81 -3.90 0.06", "N 0.54 -1.88 0.28", "C 1.75 -2.48 0.19", "N 1.90 0.48 0.28", "C 3.03 -0.28 0.19", "C 0.63 2.54 0.09", "C 1.89 1.82 0.10", "C 0.64 3.94 -0.05", "C 2.98 -1.72 0.18", "C 4.29 0.38 0.06", "C 3.09 2.52 -0.05", "C -4.29 -0.38 0.06", "C -4.31 -1.79 -0.01", "C -3.09 -2.52 -0.04", "C -3.03 0.28 0.19", "N -1.90 -0.47 0.28", "C -2.98 1.72 0.18", "C -0.64 -3.94 -0.04", "C 0.60 -4.63 -0.02", "C -1.89 -1.82 0.11", "C -0.63 -2.55 0.11"], "top_of_the_path": ["Cd 0.00 0.00 0.00", "C -1.76 2.50 0.21", "N -0.56 1.94 0.43", "C -1.82 3.92 0.19", "C 1.82 -3.92 -0.19", "N 0.56 -1.94 -0.43", "C 1.76 -2.50 -0.21", "N 1.96 0.49 0.43", "C 3.05 -0.28 0.21", "C 0.64 2.58 0.47", "C 1.91 1.84 0.47", "C 0.65 3.97 0.36", "C 2.98 -1.72 0.00", "C 4.31 0.38 0.19", "C 3.11 2.54 0.36", "C -4.31 -0.38 -0.19", "C -4.33 -1.80 -0.25", "C -3.11 -2.54 -0.36", "C -3.05 0.28 -0.21", "N -1.96 -0.49 -0.43", "C -2.98 1.72 0.00", "C -0.65 -3.97 -0.36", "C 0.60 -4.65 -0.25", "C -1.91 -1.84 -0.47", "C -0.64 -2.58 -0.47"]}, "run_times": ["relaxation with r²SCAN+rVV10 in our DFT code (2 atoms): 4 s on 8 vCPUs (AMD EPYC).", "starting structures, relaxed by the learned potential PET-MAD-S 1.6 (70 atoms): 80 s on 4 vCPUs (AMD EPYC).", "r²SCAN+rVV10 relaxations in our DFT code, with searches for lower electronic states, 7 runs (70 to 71 atoms): 123 to 230 s each on 16 vCPUs (AMD EPYC).", "a search for resting places and paths, by the learned potential PET-MAD-S 1.6 (71 atoms): 155 s on 8 vCPUs (Intel Xeon).", "r²SCAN+rVV10 climbing elastic band in our DFT code, with a search for lower electronic states at its top, 2 runs (71 atoms): 187 to 386 s each on 16 vCPUs (AMD EPYC).", "single points in our DFT code, with searches for lower electronic states, by r²SCAN+rVV10, rev-vdW-DF2, RPBE, 4 runs (1 to 71 atoms): 33 to 377 s each on 16 vCPUs (AMD EPYC, Intel Xeon).", "HSE06+rVV10 single point in our DFT code, started from r²SCAN+rVV10's, with searches for lower electronic states, 4 runs (1 to 71 atoms): 11 to 43 s each on one H200.", "single points in our DFT code, with searches for lower electronic states, by r²SCAN+rVV10 (70 atoms): 102 s on 16 vCPUs (AMD EPYC).", "r²SCAN+rVV10 relaxation of the solid metal in our DFT code (2 atoms): 16 s on 8 vCPUs (Intel Xeon)."]}